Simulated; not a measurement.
{"reaction": "GeMe2 → GeMe + Me", "what": "Loss of Me from dimethylgermanium as a radical, in the gas", "ligands": {"Me": "methyl"}, "about": "Each species is calculated as one uncharged molecule in vacuum, in its lowest form found, whatever its form in a real solid, liquid or vapour. Molecules are chosen to fill series, and some have never been made.", "series": ["Loss of Me from MMe2 as a radical, in the gas", "Loss of X from GeX2 as a radical, in the gas", "Loss of Me from GeMeₙ as a radical, in the gas"], "method": {"program": "The DFT code, in Gaussian basis sets, with all electrons and scalar relativity (X2C).", "structures": "Shapes, conformers and spins were searched with the learned potential OrbMol-v2. The lowest few of each spin were then relaxed in PBE0-D3(BJ), which also gave the harmonic vibrations. That used x2c-TZVPPall on C and H, and the energies' basis on other atoms.", "energies": "Single points on those structures, each with a search for lower electronic states, in x2c-TZVPPall (quadruple zeta from K on) with added diffuse functions, and with no counterpoise correction. Open shells are unrestricted, and so is a singlet where that lowers it. Each species has the spin that is lowest in ωB97M-V, which is the main method. ωB97M(2) is a double hybrid.", "CCSD(T)": "On restricted Hartree–Fock orbitals, in x2c-TZVPPall, plus MP2's change on going to x2c-QZVPPall with added diffuse functions. Hf to Hg instead have cc-pwCVTZ-PP and cc-pwCVQZ-PP, with core potentials. The valence is correlated, with any shells just under it, and the rest is frozen. It isn't extrapolated to a complete basis.", "thermal_terms": "An ideal gas at 1 bar, of rigid rotors with PBE0-D3(BJ)'s unscaled harmonic vibrations. The entropy of modes under about 100 cm⁻¹ is damped by Grimme's formula. Only one conformer counts, so entropies and free energies of floppy molecules are rough. All the methods share these terms, and the spin–orbit shift.", "charges_and_bond_orders": "Intrinsic charges and spin populations come from the DFT code's own form of intrinsic atomic orbitals, and bond orders are Wiberg–Mayer indices in similar orbitals.", "spin_orbit_coupling": "Only degenerate radicals' first-order lowering is counted, from their PBE0 orbitals, or for a free atom from the DFT code's built-in PBE atom."}, "check_against_measurements": "On 36 measured main-group bond enthalpies (nearly all to H, halogens or alkyls, and none of them to Ga or In), ωB97M-V is off by a mean of 10 kJ/mol (3.1%), and passes the marks that were set beforehand. Its changes between like molecules are 18% off, and 40 of the 40 clear ones have the right sign. The other methods' mean errors are PBE0-D3(BJ) 4.7% on 39, r²SCAN-D4 5.4% on 39, ωB97M(2) 3.3%, CCSD(T) 3.3% on 38. Cases that the two ωB97M functionals were probably fitted to don't count for those.", "check_of_the_search": "Of 139 random reactions that were searched again, with 2.5 times the effort and other random starts, 0 of 263 species and 2 of 32 saddles came out over 4 kJ/mol lower. The largest fall in a barrier was 41 kJ/mol (13%). The reaction enthalpies moved by a mean of 0.1 kJ/mol (0.04%). That leaves out 1 whose repeat hadn't ended.", "doubts": ["Some of these results are doubtful; see the notes after them."], "products_less_reactants": {"enthalpy_at_298_K_kJ_per_mol": {"ωB97M-V": 266.8, "PBE0-D3(BJ)": 261.7, "r²SCAN-D4": 248.3, "ωB97M(2)": 271.7, "CCSD(T)": 265.2}, "agreement": "The 5 values agree on its sign. They span 23 kJ/mol, or 9% of ωB97M-V's.", "its_parts_kJ_per_mol": {"ωB97M-V electronic energy": 285.4, "spin–orbit shift": -5.3, "PBE0-D3(BJ) zero-point energy": -17.4, "heating to 298 K": 4.1}, "PBE0-D3(BJ)_entropy_at_298_K_J_per_mol_K": 139, "ωB97M-V_Gibbs_energy_at_1_bar_kJ_per_mol": {"298 K": 225, "500 K": 195, "700 K": 165}, "D3(BJ)_dispersion's_part_of_PBE0's_value_kJ_per_mol": 6.1}, "the_broken_bond_in_PBE0-D3(BJ)": {"ligand": "Me", "distances_Å": {"Ge–C": 1.991}, "bond_order": 0.97, "relaxed_force_constant_N_per_m": 212, "ligand's_intrinsic_charge_e": -0.27, "ligand's_Bader_charge_e": -0.43, "electronic_energy_to_part_the_unrelaxed_fragments_kJ_per_mol": 315, "their_relaxation_afterwards_kJ_per_mol": {"the rest": 0, "the ligand": -35}}, "ceilings_on_the_rate": {"method": "A rough ceiling, as no path was searched: the equilibrium constant, times the rate at which the two products would rejoin if every collision of hard spheres 5 Å across did so, and at most kT/h. A barrier to rejoining, a change of spin or the need to line up makes the real rate lower, perhaps by powers of ten. It's the forward rate alone, in the high-pressure limit, so a small molecule at a reactor's pressure can be far slower, and a surface far faster. The rates aren't checked against measurements, and an error of 10 kJ/mol changes one 8-fold at 300 °C. The methods share their entropies, whose error can be tenfold too, and isn't in the spread.", "200 °C": {"log10_of_the_rate_per_s": {"ωB97M-V": -12.0, "PBE0-D3(BJ)": -11.4, "r²SCAN-D4": -9.9, "ωB97M(2)": -12.5, "CCSD(T)": -11.8}, "spread_across_methods_in_powers_of_ten": 2.6, "in_ωB97M-V": {"set_by": "the products' parting", "ΔH_kJ_per_mol": 267, "log10_of_the_prefactor_of_exp(−ΔH/RT)_per_s": 17.5}}, "300 °C": {"log10_of_the_rate_per_s": {"ωB97M-V": -6.8, "PBE0-D3(BJ)": -6.3, "r²SCAN-D4": -5.1, "ωB97M(2)": -7.3, "CCSD(T)": -6.7}, "spread_across_methods_in_powers_of_ten": 2.1, "in_ωB97M-V": {"set_by": "the products' parting", "ΔH_kJ_per_mol": 267, "log10_of_the_prefactor_of_exp(−ΔH/RT)_per_s": 17.5}}, "400 °C": {"log10_of_the_rate_per_s": {"ωB97M-V": -3.2, "PBE0-D3(BJ)": -2.8, "r²SCAN-D4": -1.7, "ωB97M(2)": -3.6, "CCSD(T)": -3.1}, "spread_across_methods_in_powers_of_ten": 1.8, "in_ωB97M-V": {"set_by": "the products' parting", "ΔH_kJ_per_mol": 267, "log10_of_the_prefactor_of_exp(−ΔH/RT)_per_s": 17.5}}}, "species": [{"species": "GeMe2", "name": "dimethylgermanium", "formula": "C2H6Ge", "spin": "singlet", "spins_tried": ["singlet", "triplet"], "starts_relaxed": {"by the learned potential": 22, "by DFT, until clearly higher": 2}, "in_PBE0-D3(BJ)": {"bonds_to_the_centre": [{"ligand": "Me", "count": 2, "distances_Å": {"Ge–C": 1.991}, "bond_order": 0.97, "relaxed_force_constant_N_per_m": 212, "ligand's_intrinsic_charge_e": -0.27}], "angles_degrees": {"C–Ge–C": [95]}, "centre's_charge_e": {"intrinsic": 0.53, "Bader": 0.86}, "dipole_moment_D": 0.82, "highest_filled_level_eV": -6.09, "orbital_gap_eV": 3.9, "zero_point_energy_kJ_per_mol": 184.5, "entropy_at_298_K_J_per_mol_K": 311, "strongest_harmonic_infrared_bands_[cm⁻¹,km/mol]": [[538, 50], [549, 34], [1225, 24], [3104, 26], [3148, 24]], "atoms_Å": "Ge 0.000 0.000 0.000; C 1.918 0.529 -0.061; H 2.448 -0.095 -0.789; H 2.378 0.336 0.914; H 2.061 1.577 -0.321; C 0.344 -1.897 0.493; H 0.958 -2.365 -0.284; H -0.571 -2.475 0.617; H 0.923 -1.940 1.422"}}, {"species": "GeMe", "name": "methylgermanium", "formula": "CH3Ge", "spin": "doublet", "⟨S²⟩_in_ωB97M-V": 0.753, "spins_tried": ["doublet", "quartet"], "starts_relaxed": {"by the learned potential": 34, "by DFT, until clearly higher": 6}, "in_PBE0-D3(BJ)": {"bonds_to_the_centre": [{"ligand": "Me", "count": 1, "distances_Å": {"Ge–C": 1.985}, "bond_order": 1.01, "relaxed_force_constant_N_per_m": 211, "ligand's_intrinsic_charge_e": -0.25}], "centre's_charge_e": {"intrinsic": 0.25, "Bader": 0.43}, "centre's_intrinsic_spin_population": 0.99, "dipole_moment_D": 0.81, "highest_filled_level_eV": -4.76, "orbital_gap_eV": 2.12, "zero_point_energy_kJ_per_mol": 88.9, "entropy_at_298_K_J_per_mol_K": 256, "strongest_harmonic_infrared_bands_[cm⁻¹,km/mol]": [[511, 18], [589, 35], [1212, 11], [1435, 16], [3093, 13]], "atoms_Å": "Ge 0.000 0.000 0.000; C 1.810 -0.308 0.755; H 2.231 -1.125 0.152; H 1.796 -0.645 1.793; H 2.477 0.550 0.649"}}, {"species": "Me", "name": "methyl radical", "formula": "CH3", "smiles": "[CH3]", "spin": "doublet", "⟨S²⟩_in_ωB97M-V": 0.753}], "notes_on_the_results": {"doubts": ["In PBE0-D3(BJ), GeMe2 keeps 1 stray imaginary mode, of up to 72i cm⁻¹, which pushing the atoms that way didn't remove."]}, "run_times": ["search over shapes, conformers and spins, with the learned potential OrbMol-v2, 3 runs (4 to 9 atoms): 14 to 35 s each on 4 vCPUs (AMD EPYC).", "PBE0-D3(BJ) relaxations and vibrations, in the DFT code, 3 runs (4 to 9 atoms): 14 to 111 s each on 4 vCPUs (AMD EPYC, Intel Xeon).", "single points in four functionals, with PBE0's charges and bond orders, in the DFT code, 3 runs (4 to 9 atoms): 15 to 77 s each on 4 vCPUs (AMD EPYC).", "CCSD(T) in a triple-zeta basis, and MP2 in a quadruple-zeta one, in the DFT code (9 atoms): 21 s on 8 vCPUs (AMD EPYC).", "CCSD(T) in a triple-zeta basis, and MP2 in a quadruple-zeta one, in the DFT code, 2 runs (4 to 5 atoms): 4 to 36 s each on 4 vCPUs (AMD EPYC).", "PBE0-D3(BJ) single points of the two unrelaxed fragments, in the DFT code (5 atoms): 8 s on 4 vCPUs (AMD EPYC)."]}